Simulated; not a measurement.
{"formula": "K3FeAs2", "space_group": "Ibam", "property": "altermagnetism and spin splitting", "method": {"name": "r²SCAN+rVV10", "program": "dft", "known_error": "Its classing of a given order agreed with a second analysis for all 137 antiferromagnets in our tests, so it is as sure as the calculated order and structure."}, "notes": ["The remaining notes are on the crystal's structure and ground state.", "r²SCAN puts the magnetic metals Cr, Fe and Co too low in energy beside many of their compounds, so one that has been made can seem unstable, most of all where that element is among its competing phases.", "r²SCAN's large moments can open a gap in a chalcogenide or pnictide of Fe, Co or Ni that is really a metal, as FeSe is, though a real gap may also be over twice as wide.", "r²SCAN+rVV10 can choose the wrong magnetic order, or give one to a crystal that really has none."], "structure": {"cell": {"a": 7.812, "b": 14.365, "c": 6.332}, "sites": [["K", "4a", 0, 0, 0.25], ["K", "8j", 0.2045, 0.3189, 0], ["Fe", "4b", 0.5, 0, 0.25], ["As", "8j", 0.1764, 0.5915, 0]], "relaxed_in": "r²SCAN+rVV10", "starting_structure": "a calculated one from the Alexandria database"}, "values": {"is_altermagnet": false, "largest_spin_moment_within_a_sphere_μB": 3.36}, "ground_state": {"method": "r²SCAN+rVV10", "program": "dft", "energy_above_hull_meV_per_atom": 32, "magnetic_order": "antiferromagnetic"}, "notes_on_the_results": {"notes": ["In the calculated order, spins are opposed in all of the Fe–Fe pairs at 3.17 Å. The real crystal's pattern can be another.", "It isn't an altermagnet, since a translation takes one spin's atoms to the other's, which makes the two spins' bands the same at every k-point. None of the orders that were searched is one."]}}